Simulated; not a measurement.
{"molecule": "CoHCl", "what": "How chlorohydridocobalt ionises, takes up an electron and breaks into ions, in the gas", "formula": "HClCo", "about": "Each species is calculated as one molecule in vacuum, in its lowest form found. Molecules are chosen to fill series, and some have never been made.", "series": ["The ions of MHCl, in the gas", "The ions of CoClX, in the gas", "The ions of CoHX, in the gas", "The ions of CoHₙCl, in the gas", "The ions of CoH₂₋ₙClₙ, in the gas", "The ions of CoHClₙ, in the gas", "Ions by the loss of H from MHCl, in the gas", "Ions by the loss of X from CoClX, in the gas", "Ions by the loss of H from CoHX, in the gas", "Ions by the loss of H from CoHClₙ, in the gas", "Ions by the loss of Cl from MHCl, in the gas", "Ions by the loss of Cl from CoClX, in the gas", "Ions by the loss of X from CoHX, in the gas", "Ions by the loss of Cl from CoHₙCl, in the gas"], "method": {"program": "PySCF 2.15.1, with density fitting. Our own code converges most of its orbitals, by direct minimisation, moves the atoms, and does some of its sums in a faster order.", "structures": "Relaxed in ωB97X-D3(BJ) and def2-TZVP (def2-SVP on C and H past 12 atoms), with core potentials beyond Kr, and with diffuse s and p functions for an anion. Differences of its forces gave the harmonic vibrations. Hirshfeld's charges and spins rest on spherical, spin-restricted Hartree–Fock atoms in their ground configurations, with fractional fillings.", "search": "A neutral's shapes, conformers and spins were searched with the learned potential OrbMol-v2, and then with DFT. Each ion was relaxed in its likely spins, first in def2-SVP, from the neutral's structure, from forms that the potential proposed and, with up to 8 atoms, from stretched and bent ones. It's the lowest form that any start reached, even if its bonds changed. Other isomers weren't searched for, and may lie lower.", "energies": "Differences of single points on those structures, with all electrons and scalar relativity (X2C), in x2c-TZVPPall with diffuse s, p and d functions (on H, x2c-TZVPall with a diffuse s). Each electronic state is the lowest found in ωB97X-D3(BJ), and the other methods start from it. Open shells are unrestricted, and so is a singlet where that was found to lower it. The main method is ωB97M-V, whose VV10 term is added after convergence, and B2GP-PLYP is a double hybrid. Each species has the spin that is lowest in ωB97M-V, unless all three other functionals put another lower. PBE0, and r²SCAN more so, tend to spread a hole or an extra electron too widely, which makes such ions too stable. An anion counts only if it holds its electron, in ωB97M-V and at its own structure, since the energy of one that doesn't depends on the basis.", "CCSD(T)": "On BHandHLYP's determinant of the same state, in x2c-QZVPPall with diffuse s to f functions (on H, x2c-TZVPPall with diffuse s and p). The empty orbitals are cut to the natural ones with fillings over about 10⁻⁴, and MP2 adds the rest. The valence is correlated, with the outer core of groups 1 to 12 and the filled d shell of groups 13 and 14. It isn't extrapolated to a complete basis.", "shared_terms": "Every method's value includes the same spin–orbit shift, from two-component X2C with Boettger's screening, in a split-valence basis, with 30% exact and 70% non-collinear Slater exchange, whose spin part is scaled where a transition metal's spin would otherwise change. In tests that scaling itself lowered a state by up to 0.14 eV (2% of an ionisation energy), and which states had it isn't recorded. The shift can also miss much of a degenerate level's lowering, which matters most in small radicals of heavy metals. Adiabatic values and thresholds are for 0 K, with the same unscaled zero-point energies. Vertical ones have none. An affinity is positive where the anion lies below the neutral.", "neutrals_whose_search_was_refined_in_PBE0-D3(BJ)_in_dft": ["CoHCl", "CoCl"]}, "checks_against_measurements": ["On 24 measured vertical ionisation energies of transition metals' compounds (d⁰ and d¹⁰ halides and oxides, metallocenes and two carbonyls), ωB97M-V is off by a mean of 0.22 eV (2.3%), which passes the limit of 5% that was set beforehand, as do its trends. It had no case like this one, so this counts as unchecked.", "On 23 measured adiabatic ionisation energies of transition metals' compounds (small oxides, carbonyls, Cp compounds and three monofluorides), ωB97M-V is off by a mean of 0.22 eV (2.9%), which passes the limit of 5% that was set beforehand, as do its trends. It had no case like this one, so this counts as unchecked.", "On 36 measured adiabatic electron affinities of transition metals' compounds (mostly oxides and carbonyls, with only two halides), ωB97M-V is off by a mean of 0.20 eV (9.8%), which passes the limit of 12% that was set beforehand, as do its trends. It had no case like this one, so this counts as unchecked.", "On 14 measured vertical detachment energies (two thirds of them of metal halides' closed-shell anions), ωB97M-V is off by a mean of 0.13 eV (2.7%), but that is too few to judge. It gave no value for 1 more. Its mean signed error is -2.0%, and its largest is 0.22 eV. Its differences between related molecules are 17% off, and 5 of the 5 that are clearly not zero have the right sign. The other methods' mean errors are PBE0-D3(BJ) 11.1% on 14, r²SCAN-D4 15.0% on 14, B2GP-PLYP-D3(BJ) 5.4% on 14, CCSD(T) 1.2% on 14.", "On 16 measured thresholds of dissociative ionisation (of halomethanes, three hydrides and three carbonyls), ωB97M-V is off by a mean of 0.25 eV (2.1%), which passes the limit of 3% that was set beforehand, as do its trends. It had no case like this one, so this counts as unchecked.", "Vertical affinities and the other thresholds have no check of their own."], "check_of_the_search": "120 of these molecules, of up to 25 atoms, were drawn at random and calculated again from other starts, with twice the search. Of 63 main-group ones, 59 kept their ionisation energies and adiabatic affinity within 0.05 eV (about 0.5% of an ionisation energy), and in 1 a value changed by over 0.2 eV or only one search found the ion. Of 57 with a transition metal, 54 kept their ionisation energies and adiabatic affinity within 0.05 eV (about 0.5% of an ionisation energy), and in none a value changed by over 0.2 eV or only one search found the ion.", "check_in_a_second_code": "Psi4 1.11 repeated ωB97M-V's single points for 56 small molecules drawn at random, from its own first guess and with no search for the electronic state. Of 99 adiabatic ionisation energies and affinities, 88 agree within 0.02 eV (about 0.2% of an ionisation energy, or 1% of an affinity), and 9 differ by over 0.1 eV. In 8 of those Psi4's total energies are the higher, as they would be if it stopped in a higher state. The median difference is 0.3 meV. ", "doubts": ["Some of these results are doubtful; see the notes after them."], "ionisation": {"vertical_ionisation_energy": {"eV": {"ωB97M-V": 10.85, "PBE0-D3(BJ)": 10.58, "r²SCAN-D4": 10.14, "B2GP-PLYP-D3(BJ)": 10.82, "CCSD(T)": 10.78}, "agreement": "They agree on its sign, and span 0.71 eV (7% of ωB97M-V's).", "of_which_eV": {"spin–orbit": 0.0}}, "adiabatic_ionisation_energy": {"the_ion_is": "rearranged", "eV": {"ωB97M-V": 8.47, "PBE0-D3(BJ)": 8.6, "r²SCAN-D4": 8.8, "B2GP-PLYP-D3(BJ)": 8.31, "CCSD(T)": 8.7}, "agreement": "They agree on its sign, and span 0.49 eV (6% of ωB97M-V's).", "of_which_eV": {"zero-point": 0.05, "spin–orbit": 0.01}}, "the_ion's_relaxation_from_the_neutral's_structure_in_ωB97M-V_eV": -2.43, "the_orbital_that_is_emptied_in_ωB97M-V": {"percent_on": {"Co 3d": 75, "Cl 3p": 24}, "rms_radius_Å": 1.2, "without_that_electron_it_is_a": "quintet"}, "notes": ["CoHCl⁺ has 1 stretched or broken Co–H bond (2.92 Å) and 1 new Cl–H contact at a bonding distance (1.29 Å).", "A spectrum is unlikely to show the adiabatic value, since that form is so unlike the neutral, and a barrier may lie between them."]}, "attachment": {"vertical_electron_affinity": {"eV": {"ωB97M-V": 2.07, "PBE0-D3(BJ)": 1.94, "r²SCAN-D4": 2.21, "B2GP-PLYP-D3(BJ)": 2.23, "CCSD(T)": 2.02}, "agreement": "They agree on its sign, and span 0.29 eV (14% of ωB97M-V's).", "of_which_eV": {"spin–orbit": 0.0}}, "adiabatic_electron_affinity": {"eV": {"ωB97M-V": 2.09, "PBE0-D3(BJ)": 1.96, "r²SCAN-D4": 2.21, "B2GP-PLYP-D3(BJ)": 2.23, "CCSD(T)": 2.01}, "agreement": "They agree on its sign, and span 0.27 eV (13% of ωB97M-V's).", "of_which_eV": {"zero-point": 0.01, "spin–orbit": 0.0}}, "anion's_vertical_detachment_energy": {"eV": {"ωB97M-V": 2.12, "PBE0-D3(BJ)": 1.99, "r²SCAN-D4": 2.26, "B2GP-PLYP-D3(BJ)": 2.26, "CCSD(T)": 2.05}, "agreement": "They agree on its sign, and span 0.27 eV (13% of ωB97M-V's).", "of_which_eV": {"spin–orbit": 0.0}}, "the_ion's_relaxation_from_the_neutral's_structure_in_ωB97M-V_eV": -0.01, "the_extra_electron's_orbital_in_the_relaxed_anion_in_ωB97M-V": {"percent_on": {"Co 3d": 65, "Co 4s": 33}, "rms_radius_Å": 1.3, "without_that_electron_it_is_a": "quartet"}}, "breaking": {"a_threshold_is": "The least energy that an electron has to bring, for two parts at rest in their lowest forms. An ion can appear later than that, since no barrier or rate of breaking is calculated, and attachment happens only at the molecule's resonances, which aren't calculated either. A negative threshold means that the step gives out energy. To break a bond into neutrals or an ion pair, an electron usually has to excite the molecule first, which can take several eV more than the energy given. Only the breaks that are listed were calculated, and another, such as one within a ligand or the loss of H2 or HX, may need less.", "breaks": [{"parts": [{"species": "CoCl", "name": "cobalt monochloride", "spins": {"CoCl": "triplet", "CoCl⁺": "quartet", "CoCl⁻": "quartet"}, "in_ωB97M-V_eV": {"adiabatic ionisation energy": 8.75, "adiabatic electron affinity": 1.36}}, {"species": "H", "name": "hydrogen atom", "spins": {"H": "doublet", "H⁺": "singlet", "H⁻": "singlet"}, "in_ωB97M-V_eV": {"adiabatic ionisation energy": 13.45, "adiabatic electron affinity": 0.76}}], "thresholds": [{"bond dissociation energy at 0 K": "CoHCl → CoCl + H", "eV": {"ωB97M-V": 2.6, "PBE0-D3(BJ)": 2.65, "r²SCAN-D4": 2.62, "B2GP-PLYP-D3(BJ)": 3.06, "CCSD(T)": 2.86}, "agreement": "They agree on its sign, and span 0.46 eV (18% of ωB97M-V's).", "of_which_eV": {"zero-point": -0.16, "spin–orbit": -0.08}}, {"dissociative ionisation": "e⁻ + CoHCl → CoCl⁺ + H + 2 e⁻", "eV": {"ωB97M-V": 11.35, "PBE0-D3(BJ)": 11.24, "r²SCAN-D4": 11.32, "B2GP-PLYP-D3(BJ)": 11.32, "CCSD(T)": 11.41}, "agreement": "They agree on its sign, and span 0.17 eV (1% of ωB97M-V's).", "of_which_eV": {"zero-point": -0.15, "spin–orbit": 0.01}, "dissociation_energy_of_CoHCl⁺_into_these_in_ωB97M-V_eV": 2.87}, {"dissociative ionisation": "e⁻ + CoHCl → CoCl + H⁺ + 2 e⁻", "eV": {"ωB97M-V": 16.05, "PBE0-D3(BJ)": 16.29, "r²SCAN-D4": 16.23, "B2GP-PLYP-D3(BJ)": 16.64, "CCSD(T)": 16.46}, "agreement": "They agree on its sign, and span 0.59 eV (4% of ωB97M-V's).", "of_which_eV": {"zero-point": -0.16, "spin–orbit": -0.08}, "dissociation_energy_of_CoHCl⁺_into_these_in_ωB97M-V_eV": 7.58}, {"dissociative attachment": "e⁻ + CoHCl → CoCl⁻ + H", "eV": {"ωB97M-V": 1.24, "PBE0-D3(BJ)": 1.19, "r²SCAN-D4": 1.05, "B2GP-PLYP-D3(BJ)": 1.36, "CCSD(T)": 1.28}, "agreement": "They agree on its sign, and span 0.31 eV (25% of ωB97M-V's).", "of_which_eV": {"zero-point": -0.16, "spin–orbit": 0.01}, "dissociation_energy_of_CoHCl⁻_into_these_in_ωB97M-V_eV": 3.33}, {"dissociative attachment": "e⁻ + CoHCl → CoCl + H⁻", "eV": {"ωB97M-V": 1.84, "PBE0-D3(BJ)": 2.07, "r²SCAN-D4": 1.94, "B2GP-PLYP-D3(BJ)": 2.55, "CCSD(T)": 2.14}, "agreement": "They agree on its sign, and span 0.71 eV (39% of ωB97M-V's).", "of_which_eV": {"zero-point": -0.16, "spin–orbit": -0.08}, "dissociation_energy_of_CoHCl⁻_into_these_in_ωB97M-V_eV": 3.93}, {"ion pair": "e⁻ + CoHCl → CoCl⁺ + H⁻ + e⁻", "eV": {"ωB97M-V": 10.58, "PBE0-D3(BJ)": 10.66, "r²SCAN-D4": 10.64, "B2GP-PLYP-D3(BJ)": 10.81, "CCSD(T)": 10.68}, "agreement": "They agree on its sign, and span 0.23 eV (2% of ωB97M-V's).", "of_which_eV": {"zero-point": -0.15, "spin–orbit": 0.01}}]}, {"parts": [{"species": "CoH", "name": "cobalt monohydride", "spins": {"CoH": "triplet", "CoH⁺": "quartet", "CoH⁻": "quartet"}, "in_ωB97M-V_eV": {"adiabatic ionisation energy": 8.07, "adiabatic electron affinity": 0.5}}, {"species": "Cl", "name": "chlorine atom", "spins": {"Cl": "doublet", "Cl⁺": "triplet", "Cl⁻": "singlet"}, "in_ωB97M-V_eV": {"adiabatic ionisation energy": 12.99, "adiabatic electron affinity": 3.59}}], "thresholds": [{"bond dissociation energy at 0 K": "CoHCl → CoH + Cl", "eV": {"ωB97M-V": 3.93, "PBE0-D3(BJ)": 4.03, "r²SCAN-D4": 3.96, "B2GP-PLYP-D3(BJ)": 4.46, "CCSD(T)": 4.1}, "agreement": "They agree on its sign, and span 0.53 eV (13% of ωB97M-V's).", "of_which_eV": {"zero-point": -0.07, "spin–orbit": -0.04}}, {"dissociative ionisation": "e⁻ + CoHCl → CoH⁺ + Cl + 2 e⁻", "eV": {"ωB97M-V": 12.0, "PBE0-D3(BJ)": 11.99, "r²SCAN-D4": 12.15, "B2GP-PLYP-D3(BJ)": 11.96, "CCSD(T)": 12.01}, "agreement": "They agree on its sign, and span 0.19 eV (2% of ωB97M-V's).", "of_which_eV": {"zero-point": -0.06, "spin–orbit": -0.03}, "dissociation_energy_of_CoHCl⁺_into_these_in_ωB97M-V_eV": 3.52}, {"dissociative ionisation": "e⁻ + CoHCl → CoH + Cl⁺ + 2 e⁻", "eV": {"ωB97M-V": 16.91, "PBE0-D3(BJ)": 17.0, "r²SCAN-D4": 16.99, "B2GP-PLYP-D3(BJ)": 17.35, "CCSD(T)": 17.01}, "agreement": "They agree on its sign, and span 0.44 eV (3% of ωB97M-V's).", "of_which_eV": {"zero-point": -0.07, "spin–orbit": -0.01}, "dissociation_energy_of_CoHCl⁺_into_these_in_ωB97M-V_eV": 8.44}, {"dissociative attachment": "e⁻ + CoHCl → CoH⁻ + Cl", "eV": {"ωB97M-V": 3.43, "PBE0-D3(BJ)": 3.39, "r²SCAN-D4": 3.21, "B2GP-PLYP-D3(BJ)": 3.76, "CCSD(T)": 3.46}, "agreement": "They agree on its sign, and span 0.55 eV (16% of ωB97M-V's).", "of_which_eV": {"zero-point": -0.09, "spin–orbit": -0.04}, "dissociation_energy_of_CoHCl⁻_into_these_in_ωB97M-V_eV": 5.52}, {"dissociative attachment": "e⁻ + CoHCl → CoH + Cl⁻", "eV": {"ωB97M-V": 0.34, "PBE0-D3(BJ)": 0.51, "r²SCAN-D4": 0.39, "B2GP-PLYP-D3(BJ)": 0.95, "CCSD(T)": 0.58}, "agreement": "They agree on its sign, and span 0.61 eV (179% of ωB97M-V's).", "of_which_eV": {"zero-point": -0.07, "spin–orbit": 0.0}, "dissociation_energy_of_CoHCl⁻_into_these_in_ωB97M-V_eV": 2.43}, {"ion pair": "e⁻ + CoHCl → CoH⁺ + Cl⁻ + e⁻", "eV": {"ωB97M-V": 8.41, "PBE0-D3(BJ)": 8.47, "r²SCAN-D4": 8.58, "B2GP-PLYP-D3(BJ)": 8.45, "CCSD(T)": 8.49}, "agreement": "They agree on its sign, and span 0.17 eV (2% of ωB97M-V's).", "of_which_eV": {"zero-point": -0.06, "spin–orbit": 0.01}}]}], "notes": ["In ωB97M-V the lowest dissociative ionisation here is e⁻ + CoHCl → CoCl⁺ + H + 2 e⁻, at 11.35 eV. It's the lowest in the other methods too.", "In ωB97M-V the lowest dissociative attachment here is e⁻ + CoHCl → CoH + Cl⁻, at 0.34 eV. It's the lowest in the other methods too."]}, "structures": [{"species": "CoHCl", "spin": "quartet", "⟨S²⟩_in_ωB97M-V": 3.76, "in_ωB97X-D3(BJ)": {"parts": [{"part": "Co", "count": 1, "Hirshfeld_charge_e": 0.47, "Hirshfeld_spin": 2.9}, {"part": "H", "count": 1, "distances_Å": {"Co–H": 1.568}, "Hirshfeld_charge_e": -0.16, "Hirshfeld_spin": 0.02}, {"part": "Cl", "count": 1, "distances_Å": {"Co–Cl": 2.151}, "Hirshfeld_charge_e": -0.31, "Hirshfeld_spin": 0.08}], "angles_degrees": {"Cl–Co–H": [179]}, "zero_point_energy_eV": 0.18, "harmonic_wavenumbers_cm⁻¹": "308 314 416 1872", "atoms_Å": "Co 0.000 0.000 0.000; H -1.216 0.504 0.852; Cl 1.681 -0.680 -1.156"}}, {"species": "CoHCl⁺", "spin": "triplet", "⟨S²⟩_in_ωB97M-V": 2.0, "spins_relaxed": ["singlet", "triplet", "quintet"], "starts_relaxed": {"by the learned potential": 72, "by DFT": 20}, "in_ωB97X-D3(BJ)": {"parts": [{"part": "Co", "count": 1, "Hirshfeld_charge_e": 0.66, "Hirshfeld_spin": 1.99}, {"part": "H", "count": 1, "distances_Å": {"Co–H": 2.923}, "Hirshfeld_charge_e": 0.19, "Hirshfeld_spin": 0.0}, {"part": "Cl", "count": 1, "distances_Å": {"Co–Cl": 2.336}, "Hirshfeld_charge_e": 0.14, "Hirshfeld_spin": 0.01}], "angles_degrees": {"Cl–Co–H": [25]}, "zero_point_energy_eV": 0.227, "harmonic_wavenumbers_cm⁻¹": "201 541 2925", "atoms_Å": "Co 0.000 0.000 0.000; H 2.126 -1.994 -0.221; Cl 1.853 -1.007 -1.004"}}, {"species": "CoHCl⁻", "spin": "triplet", "⟨S²⟩_in_ωB97M-V": 2.02, "spins_relaxed": ["singlet", "triplet", "quintet"], "starts_relaxed": {"by the learned potential": 26, "by DFT": 14}, "in_ωB97X-D3(BJ)": {"parts": [{"part": "Co", "count": 1, "Hirshfeld_charge_e": -0.27, "Hirshfeld_spin": 1.97}, {"part": "H", "count": 1, "distances_Å": {"Co–H": 1.596}, "Hirshfeld_charge_e": -0.25, "Hirshfeld_spin": 0.0}, {"part": "Cl", "count": 1, "distances_Å": {"Co–Cl": 2.216}, "Hirshfeld_charge_e": -0.49, "Hirshfeld_spin": 0.03}], "angles_degrees": {"Cl–Co–H": [180]}, "zero_point_energy_eV": 0.17, "harmonic_wavenumbers_cm⁻¹": "321 402 403 1609", "atoms_Å": "Co 0.000 0.000 0.000; H -1.192 0.478 0.947; Cl 1.656 -0.663 -1.314"}}], "notes_on_the_results": {"doubts": ["ωB97M-V is 0.41 eV from CCSD(T) for e⁻ + CoHCl → CoCl + H⁺ + 2 e⁻, so the main value is unsure.", "In the reference determinant of CCSD(T), CoCl is a mixture of spins (⟨S²⟩ is 2.62, against 2.00 for a pure triplet), which makes CCSD(T) and B2GP-PLYP-D3(BJ) less sure.", "In B2GP-PLYP-D3(BJ), CoCl slid away from the electronic state that it started in.", "In the reference determinant of CCSD(T), CoH is a mixture of spins (⟨S²⟩ is 2.36, against 2.00 for a pure triplet), which makes CCSD(T) and B2GP-PLYP-D3(BJ) less sure.", "In B2GP-PLYP-D3(BJ), CoH slid away from the electronic state that it started in.", "The methods disagree on the spin of CoH⁻: the doublet is lower in B2GP-PLYP-D3(BJ), by up to 0.23 eV. The relaxed CoH⁻ is taken as the quartet in every method."]}, "run_times": ["ωB97X-D3(BJ) relaxations of a neutral species, with its vibrations, and its single points in four functionals and with spin–orbit coupling, and its ions at that structure, its Hartree–Fock orbitals and its dipole in small fields, in PySCF, 5 runs (1 to 3 atoms): 6 to 399 s each on 4 vCPUs (AMD EPYC).", "CCSD(T) in a quadruple-zeta basis, in PySCF, 6 runs (2 to 3 atoms): 83 to 196 s each on 8 vCPUs (AMD EPYC, Intel Xeon).", "search over the ions' shapes, conformers and spins, with the learned potential OrbMol-v2 (3 atoms): 27 s on 4 vCPUs (AMD EPYC).", "ωB97X-D3(BJ) relaxations of a cation, with its vibrations, and its single points in four functionals and with spin–orbit coupling, in PySCF, 5 runs (1 to 3 atoms): 4 to 372 s each on 4 vCPUs (AMD EPYC).", "ωB97X-D3(BJ) relaxations of an anion, with its vibrations, and its single points in four functionals and with spin–orbit coupling, in PySCF, 5 runs (1 to 3 atoms): 4 to 422 s each on 4 vCPUs (AMD EPYC).", "CCSD(T) in a quadruple-zeta basis, in PySCF, 9 runs (1 to 2 atoms): 4 to 41 s each on 4 vCPUs (AMD EPYC).", "search over shapes, conformers and spins, with the learned potential OrbMol-v2 (2 atoms): 11 s on 4 vCPUs (AMD EPYC)."]}